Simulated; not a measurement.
{"series": "on hydroxylated β-Ga₂O₃(010), with 5.8 terminal OH and 5.8 bridging OH per nm²: first GaL₃ binds at O–H and loses L as HL; and in this step O₃ enters the grafted atom's bond to L", "what_changes": "the ligand L", "about": "These values are gathered from the members' own records, and the series may have further members that aren't given here. A pair of members is compared in the methods that have both. The methods disagree on it if two put it in opposite orders, each by more than any stated margin, and it's otherwise too close to tell if one is within that margin. Signs are counted likewise. A percentage is null where the mean size is within the margin. Agreement between methods doesn't show that they're right.", "quantities": [{"quantity": "the adsorption energy, in eV", "methods_and_checks": ["Plane-wave PAW DFT on slabs in the DFT code, with no zero-point terms. A learned potential proposed the structures, r²SCAN+rVV10 converged them, and any other method is a single point on those. This sort of step hasn't been checked against measurements. Where 17 of our saddles' energies from the gas were set against experiments, mostly for small molecules on silicon and metals, r²SCAN+rVV10 was off by 0.38 eV on average (70% of their mean size), and too low in 16. On the same structures the error was 0.30 eV (55%) in rev-vdW-DF2, 0.28 eV (51%) in RPBE. RPBE has no dispersion term, so can put a state that dispersion binds, as it does a large adsorbed molecule, far too high. The methods' agreement is therefore also counted without it."], "members": [{"member": "Et", "note": "Its own record lists a doubt. In its adsorbed state the surface is already a radical, so the gas has begun to react.", "r²SCAN+rVV10": -1.51, "HSE06-D3(BJ)": -1.15, "rev-vdW-DF2": -0.93, "RPBE": -0.34, "ωB97M-V": -1.26}, {"member": "Me", "note": "Its own record lists a doubt. In its adsorbed state the surface is already a radical, so the gas has begun to react.", "r²SCAN+rVV10": -0.78, "HSE06-D3(BJ)": -0.33, "rev-vdW-DF2": -0.3, "RPBE": 0.33, "ωB97M-V": -0.45}], "agreement": {"margin": 0.03, "all methods but RPBE": {"on_each_member's_sign": {"agree": 2, "disagree": 0}, "on_each_pair's_order": {"agree": 1, "disagree": 0}}, "all methods": {"on_each_member's_sign": {"agree": 1, "disagree": 1}, "on_each_pair's_order": {"agree": 1, "disagree": 0}}, "HSE06-D3(BJ) against r²SCAN+rVV10": {"on_each_member's_sign": {"agree": 2, "disagree": 0}, "on_each_pair's_order": {"agree": 1, "disagree": 0}, "mean_difference": 0.405, "mean_absolute_difference_as_percent_of_the_mean_size": 35.4, "mean_absolute_difference_in_changes_between_members_as_percent_of_their_mean_size": 12.3}, "rev-vdW-DF2 against r²SCAN+rVV10": {"on_each_member's_sign": {"agree": 2, "disagree": 0}, "on_each_pair's_order": {"agree": 1, "disagree": 0}, "mean_difference": 0.53, "mean_absolute_difference_as_percent_of_the_mean_size": 46.3, "mean_absolute_difference_in_changes_between_members_as_percent_of_their_mean_size": 13.7}, "ωB97M-V against r²SCAN+rVV10": {"on_each_member's_sign": {"agree": 2, "disagree": 0}, "on_each_pair's_order": {"agree": 1, "disagree": 0}, "mean_difference": 0.29, "mean_absolute_difference_as_percent_of_the_mean_size": 25.3, "mean_absolute_difference_in_changes_between_members_as_percent_of_their_mean_size": 11.0}, "RPBE against r²SCAN+rVV10": {"on_each_member's_sign": {"agree": 1, "disagree": 1}, "on_each_pair's_order": {"agree": 1, "disagree": 0}, "mean_difference": 1.14, "mean_absolute_difference_as_percent_of_the_mean_size": 99.6, "mean_absolute_difference_in_changes_between_members_as_percent_of_their_mean_size": 8.2}}}, {"quantity": "the reaction energy, in eV", "methods_and_checks": ["Plane-wave PAW DFT on slabs in the DFT code, with no zero-point terms. A learned potential proposed the structures, r²SCAN+rVV10 converged them, and any other method is a single point on those. This sort of step hasn't been checked against measurements. Where 17 of our saddles' energies from the gas were set against experiments, mostly for small molecules on silicon and metals, r²SCAN+rVV10 was off by 0.38 eV on average (70% of their mean size), and too low in 16. On the same structures the error was 0.30 eV (55%) in rev-vdW-DF2, 0.28 eV (51%) in RPBE. RPBE has no dispersion term, so can put a state that dispersion binds, as it does a large adsorbed molecule, far too high. The methods' agreement is therefore also counted without it."], "members": [{"member": "Et", "note": "Its own record lists a doubt.", "r²SCAN+rVV10": -3.88, "HSE06-D3(BJ)": -3.6, "rev-vdW-DF2": -3.42, "RPBE": -2.41, "ωB97M-V": -4.04}, {"member": "Me", "note": "Its own record lists a doubt.", "r²SCAN+rVV10": -3.59, "HSE06-D3(BJ)": -3.42, "rev-vdW-DF2": -3.19, "RPBE": -2.4, "ωB97M-V": -3.77}], "agreement": {"margin": 0.03, "all methods but RPBE": {"on_each_member's_sign": {"agree": 2, "disagree": 0}, "on_each_pair's_order": {"agree": 1, "disagree": 0}}, "all methods": {"on_each_member's_sign": {"agree": 2, "disagree": 0}, "on_each_pair's_order": {"agree": 0, "disagree": 0, "too_close_to_tell": 1}}, "HSE06-D3(BJ) against r²SCAN+rVV10": {"on_each_member's_sign": {"agree": 2, "disagree": 0}, "on_each_pair's_order": {"agree": 1, "disagree": 0}, "mean_difference": 0.225, "mean_absolute_difference_as_percent_of_the_mean_size": 6.0, "mean_absolute_difference_in_changes_between_members_as_percent_of_their_mean_size": 37.9}, "rev-vdW-DF2 against r²SCAN+rVV10": {"on_each_member's_sign": {"agree": 2, "disagree": 0}, "on_each_pair's_order": {"agree": 1, "disagree": 0}, "mean_difference": 0.43, "mean_absolute_difference_as_percent_of_the_mean_size": 11.5, "mean_absolute_difference_in_changes_between_members_as_percent_of_their_mean_size": 20.7}, "ωB97M-V against r²SCAN+rVV10": {"on_each_member's_sign": {"agree": 2, "disagree": 0}, "on_each_pair's_order": {"agree": 1, "disagree": 0}, "mean_difference": -0.17, "mean_absolute_difference_as_percent_of_the_mean_size": 4.6, "mean_absolute_difference_in_changes_between_members_as_percent_of_their_mean_size": 6.9}, "RPBE against r²SCAN+rVV10": {"on_each_member's_sign": {"agree": 2, "disagree": 0}, "on_each_pair's_order": {"agree": 0, "disagree": 0, "too_close_to_tell": 1}, "mean_difference": 1.33, "mean_absolute_difference_as_percent_of_the_mean_size": 35.6, "mean_absolute_difference_in_changes_between_members_as_percent_of_their_mean_size": 96.6}}}]}